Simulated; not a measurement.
{"material": "amorphous SiO₂/largely crystalline HfO₂ with an oxide layer of 75% Tc and 25% Be", "family": "dipole layers between amorphous silica and largely crystalline hafnia", "design": {"dopant": "Be", "codopant": "Tc", "share": 75}, "added_cations_1e14_per_cm2": {"Be": 1.81, "Tc": 5.44}, "method": "Learned potentials made this structure. NEP89 quenched the two films, and PET-MAD relaxed them, and then, with every mass set to 25 u, melted the middle of the stack at 5000 K, held it at 3200 K for 4.5 ps, cooled it to 1400 K in 9 ps and then to 100 K, and relaxed it. r²SCAN at 500 eV (PAW, Γ point, dipole correction) then relaxed it for up to 12 steps, towards 0.12 eV/Å. Atoms tagged 0 stayed where the potentials put them, and those tagged 2 moved as one body. The undoped stacks' and crystalline oxides' values were calculated beforehand in the DFT code, with the same PAW files. A threshold shift is the vacuum step of a blank, which is the same stack with a layer of HfO₂, less this stack's. In trials with Tc alone, no chain of bonds joined the silica to the hafnia in 8 of 11 cells. The shift of such a cell is that of two separate faces with the oxide between them, and not of a bonded gate stack.", "check_against_measurements": "This method missed its check: for six elements, differences between mean shifts were 0.32 V off, where 0.25 was allowed and predicting no change gives 0.44. That supports a large change's direction, and not its size. The other quantities are unchecked. No measured shift was compared for Be. No measured shift was compared for Tc.", "limits": "There is no silicon channel, gate metal or fixed charge, and the layer was put at the interface by hand. The potentials have no explicit long-range electrostatics. PET-MAD's energies favour large dipoles more than r²SCAN's do, so it probably exaggerates differences between layers. The slab's free faces can set its gap. The melt's height is fixed by an assumed volume for each oxide, which the added thickness mostly repeats.", "note": "This is one small glass. Its step scatters from glass to glass by 0.6 to 1.2 V, depending on the layer, so only the mean of many is a prediction. A state's shares are as the DFT code divides it among the atoms, and another division would give other shares.", "zero_of_the_shifts": "The blank only adds HfO₂ to HfO₂, which should shift nothing, yet its vacuum step lies 0.26 ± 0.05 V from that of the stack with no layer, for an unknown cause. So the zero of these shifts is unsure by about that much, and those from the blank were mostly more negative than the measured ones.", "left_out_of_the_mean_because": "the gap was under 0.2 eV", "r2SCAN": {"vacuum_step_hafnia_less_silica_eV": -3.241, "slab_gap_eV": 0.044, "highest_filled_state_shares": {"Si": 0.03, "O": 0.95, "Hf": 0.0, "Be": 0.02, "Tc": 0.0}, "lowest_empty_state_shares": {"Si": 0.0, "O": 0.47, "Hf": 0.03, "Be": 0.0, "Tc": 0.5}, "threshold_shift_V": 1.446, "largest_force_left_eV_per_angstrom": 0.209, "dopants": {"Be": {"effective_coordination_number": 3.38, "oxygen_bond_angstrom": 1.587, "share_of_its_oxygens_on_Si": 0.29, "share_of_its_oxygens_on_Hf": 0.57}, "Tc": {"effective_coordination_number": 4.17, "oxygen_bond_angstrom": 1.736, "share_of_its_oxygens_on_Si": 0.0, "share_of_its_oxygens_on_Hf": 0.65}}, "Si_O_Si_bridges": 47, "oxygens_on_one_Si": 2, "O_O_bonds": 0}, "structure_from_the_learned_potentials": {"cell_angstrom": [10.5, 10.5, 31.0], "elements": "Si O O Si O O Si O O O O O O O O O O O Si Si O Si O O O O Si Si O O Si O O Si Si O Si O Si Si O O O O Si Si O O O O O O O Si Si O O O Si Si Si O O Si O O O Si O O O Si O O O O Hf O O O O Hf O O O O Hf O O O O O O Hf O Hf O O Hf O O O O Hf Hf Hf Hf Hf O Hf Hf Hf Hf O Hf Hf Hf O Hf O O O O Hf O Hf O O O O O O O O O O Hf O O Hf O Hf O O Be Tc O Tc O O O O Tc Tc O O O O O O Be O O O O O O O O O O O Tc O Tc", "tags": "0010011010001101100100001001101110110010011110000110110111001001011101011112112111121122221212222122122211212111212211221112211122121222112221121111111111111111111111111111111", "positions_angstrom": [[9.808, 4.388, 5.957], [6.827, 3.411, 7.751], [0.12, 3.706, 12.498], [0.954, 9.727, 6.405], [6.502, 7.398, 5.409], [4.921, 6.726, 9.81], [2.987, 4.5, 9.136], [2.878, 5.903, 8.313], [8.743, 7.498, 9.73], [0.759, 0.532, 5.419], [5.803, 4.938, 5.961], [9.678, 7.114, 7.412], [5.4, 5.609, 12.171], [4.391, 1.005, 11.501], [9.866, 4.404, 7.572], [3.031, 8.338, 9.19], [9.326, 9.857, 12.09], [4.779, 7.23, 7.246], [6.358, 0.833, 6.393], [8.725, 0.434, 11.076], [8.28, 4.0, 5.563], [10.03, 7.358, 5.849], [0.396, 3.266, 5.464], [7.738, 0.859, 7.291], [6.394, 4.468, 10.08], [0.888, 8.255, 5.723], [6.811, 3.658, 6.154], [10.187, 7.031, 10.403], [2.49, 9.882, 11.251], [4.859, 0.7, 7.109], [0.104, 4.537, 8.986], [3.193, 7.309, 11.643], [5.932, 2.95, 12.137], [3.263, 0.778, 7.543], [5.831, 3.407, 9.001], [3.318, 4.84, 10.702], [3.914, 7.117, 8.589], [10.159, 9.804, 7.427], [5.862, 1.594, 11.238], [6.037, 6.415, 6.604], [4.265, 3.652, 8.57], [9.579, 1.796, 11.293], [5.938, 1.944, 9.655], [1.549, 3.767, 8.975], [4.223, 6.128, 11.166], [0.844, 1.93, 6.269], [7.196, 6.24, 7.762], [6.655, 10.052, 5.412], [10.175, 5.834, 5.283], [0.447, 1.124, 13.416], [0.46, 6.062, 9.364], [2.39, 1.992, 6.832], [0.772, 8.174, 10.684], [2.942, 0.854, 10.782], [7.415, 8.677, 5.806], [9.895, 6.175, 11.746], [9.549, 4.105, 10.129], [3.128, 0.931, 9.158], [9.21, 0.554, 7.938], [8.287, 7.394, 8.181], [0.428, 2.115, 12.162], [6.299, 2.237, 5.548], [8.869, 8.301, 5.161], [2.374, 8.391, 10.701], [10.222, 1.77, 7.469], [7.97, 4.558, 12.239], [7.139, 0.637, 11.488], [6.45, 4.422, 11.707], [7.6, 8.695, 7.448], [8.898, 0.198, 9.474], [2.43, 9.941, 7.073], [9.506, 4.592, 11.699], [8.031, 5.561, 20.259], [1.443, 6.266, 17.396], [6.375, 5.336, 22.177], [6.227, 8.972, 25.827], [7.347, 1.649, 18.551], [2.578, 7.969, 21.763], [2.729, 8.975, 25.829], [7.658, 8.593, 20.536], [9.752, 5.444, 22.189], [7.936, 6.935, 21.765], [0.736, 8.797, 16.733], [4.474, 6.569, 23.825], [4.803, 8.89, 20.578], [8.456, 0.706, 20.008], [4.472, 2.571, 25.401], [9.725, 6.533, 25.786], [0.975, 9.294, 24.016], [2.725, 3.72, 25.839], [7.077, 0.58, 16.757], [6.223, 1.278, 25.772], [9.486, 1.603, 17.585], [2.726, 10.409, 24.296], [0.968, 1.324, 23.816], [6.227, 10.41, 24.299], [4.471, 1.319, 23.815], [6.021, 8.423, 17.884], [9.727, 10.413, 24.302], [9.727, 8.977, 25.834], [1.216, 3.098, 20.638], [4.476, 9.292, 24.01], [7.976, 1.322, 23.82], [4.477, 7.825, 25.406], [0.892, 1.271, 21.629], [7.952, 1.626, 21.708], [0.973, 2.571, 25.406], [4.618, 9.74, 18.73], [6.22, 3.72, 25.829], [0.972, 6.891, 21.765], [6.272, 4.393, 20.403], [9.729, 4.251, 20.555], [7.978, 7.826, 25.406], [3.608, 3.084, 21.379], [6.224, 5.16, 24.305], [2.724, 5.161, 24.311], [4.382, 7.135, 21.749], [6.369, 5.426, 15.64], [0.976, 7.828, 25.411], [9.724, 1.281, 25.776], [3.646, 0.995, 19.69], [6.12, 2.609, 21.549], [9.796, 7.991, 21.747], [9.726, 5.163, 24.312], [7.979, 6.572, 23.824], [9.542, 9.488, 20.311], [7.999, 3.127, 19.932], [6.285, 0.083, 22.098], [7.976, 4.045, 24.019], [7.98, 9.294, 24.014], [2.625, 5.399, 22.181], [2.726, 6.532, 25.782], [9.655, 2.703, 21.857], [2.721, 1.278, 25.767], [0.975, 4.047, 24.024], [6.229, 6.53, 25.776], [3.799, 2.166, 18.041], [4.425, 5.557, 20.45], [4.471, 4.043, 24.014], [7.974, 2.574, 25.406], [9.723, 3.722, 25.838], [4.552, 1.16, 21.546], [2.722, 0.478, 22.188], [0.972, 6.574, 23.828], [9.92, 0.011, 13.333], [0.091, 2.876, 17.24], [4.193, 0.521, 17.18], [1.39, 7.85, 17.948], [6.104, 0.368, 19.326], [0.684, 0.137, 20.086], [5.601, 2.884, 18.806], [6.152, 10.204, 14.229], [6.087, 4.388, 16.917], [2.662, 4.336, 20.556], [7.256, 2.159, 14.483], [0.39, 7.952, 19.411], [7.802, 8.39, 15.765], [7.48, 3.349, 17.03], [4.594, 3.545, 16.511], [6.19, 7.881, 22.304], [6.302, 9.106, 21.268], [9.646, 0.141, 22.172], [3.017, 8.396, 18.3], [10.228, 4.107, 18.402], [3.024, 4.181, 18.89], [8.836, 9.323, 18.192], [1.824, 1.923, 11.297], [1.064, 5.489, 20.264], [1.759, 2.354, 17.405], [5.98, 5.389, 18.317], [8.28, 6.664, 17.749], [10.322, 3.455, 15.702], [7.357, 0.571, 14.999], [8.954, 10.481, 14.63], [7.72, 8.215, 17.432]]}, "structure_after_r2SCAN": {"cell_angstrom": [10.5, 10.5, 31.0], "elements": "Si O O Si O O Si O O O O O O O O O O O Si Si O Si O O O O Si Si O O Si O O Si Si O Si O Si Si O O O O Si Si O O O O O O O Si Si O O O Si Si Si O O Si O O O Si O O O Si O O O O Hf O O O O Hf O O O O Hf O O O O O O Hf O Hf O O Hf O O O O Hf Hf Hf Hf Hf O Hf Hf Hf Hf O Hf Hf Hf O Hf O O O O Hf O Hf O O O O O O O O O O Hf O O Hf O Hf O O Be Tc O Tc O O O O Tc Tc O O O O O O Be O O O O O O O O O O O Tc O Tc", "tags": "0010011010001101100100001001101110110010011110000110110111001001011101011112112111121122221212222122122211212111212211221112211122121222112221121111111111111111111111111111111", "positions_angstrom": [[9.808, 4.388, 5.957], [6.827, 3.411, 7.751], [0.076, 3.643, 12.542], [0.954, 9.727, 6.405], [6.502, 7.398, 5.409], [4.913, 6.708, 9.816], [2.985, 4.496, 9.124], [2.878, 5.903, 8.313], [8.747, 7.488, 9.738], [0.759, 0.532, 5.419], [5.803, 4.938, 5.961], [9.678, 7.114, 7.412], [5.385, 5.567, 12.183], [4.328, 1.072, 11.523], [9.866, 4.404, 7.572], [3.027, 8.33, 9.2], [9.246, 9.789, 12.055], [4.779, 7.23, 7.246], [6.358, 0.833, 6.393], [8.641, 0.395, 11.065], [8.28, 4.0, 5.563], [10.03, 7.358, 5.849], [0.396, 3.266, 5.464], [7.738, 0.859, 7.291], [6.392, 4.448, 10.091], [0.888, 8.255, 5.723], [6.811, 3.658, 6.154], [10.185, 7.012, 10.406], [2.509, 9.861, 11.266], [4.859, 0.7, 7.109], [0.108, 4.518, 8.98], [3.191, 7.288, 11.654], [5.988, 2.914, 12.169], [3.263, 0.778, 7.543], [5.829, 3.401, 8.994], [3.312, 4.826, 10.698], [3.914, 7.117, 8.589], [10.159, 9.804, 7.427], [5.828, 1.582, 11.241], [6.037, 6.415, 6.604], [4.265, 3.652, 8.57], [9.467, 1.761, 11.357], [5.92, 1.945, 9.668], [1.554, 3.756, 8.971], [4.22, 6.106, 11.168], [0.844, 1.93, 6.269], [7.196, 6.24, 7.762], [6.655, 10.052, 5.412], [10.175, 5.834, 5.283], [0.374, 1.012, 13.399], [0.452, 6.045, 9.368], [2.39, 1.992, 6.832], [0.773, 8.15, 10.714], [2.902, 0.845, 10.777], [7.415, 8.677, 5.806], [9.92, 6.138, 11.75], [9.577, 4.063, 10.145], [3.113, 0.925, 9.163], [9.21, 0.554, 7.938], [8.287, 7.394, 8.181], [0.353, 2.053, 12.174], [6.299, 2.237, 5.548], [8.869, 8.301, 5.161], [2.376, 8.372, 10.707], [10.222, 1.77, 7.469], [7.969, 4.562, 12.244], [7.053, 0.548, 11.467], [6.453, 4.398, 11.71], [7.6, 8.695, 7.448], [8.887, 0.197, 9.476], [2.43, 9.941, 7.073], [9.507, 4.56, 11.706], [8.309, 3.928, 20.643], [1.586, 4.646, 17.695], [6.504, 3.764, 22.458], [6.448, 7.332, 26.207], [7.725, -0.009, 18.777], [2.892, 6.28, 22.18], [2.95, 7.335, 26.208], [7.93, 6.964, 20.964], [10.042, 3.809, 22.546], [8.2, 5.318, 22.145], [1.062, 7.267, 17.211], [4.695, 4.929, 24.204], [5.169, 7.06, 20.828], [8.694, -0.931, 20.373], [4.693, 0.932, 25.78], [9.946, 4.893, 26.165], [1.196, 7.654, 24.395], [2.946, 2.08, 26.218], [7.422, -0.772, 16.826], [6.444, -0.361, 26.151], [9.817, -0.058, 17.916], [2.947, 8.769, 24.675], [1.189, -0.316, 24.195], [6.448, 8.77, 24.678], [4.692, -0.321, 24.195], [6.364, 6.683, 17.952], [9.948, 8.773, 24.681], [9.948, 7.337, 26.213], [1.435, 1.48, 21.085], [4.698, 7.652, 24.389], [8.197, -0.317, 24.199], [4.698, 6.186, 25.785], [1.101, -0.355, 22.026], [8.176, -0.03, 22.058], [1.194, 0.931, 25.785], [5.007, 7.961, 18.988], [6.441, 2.08, 26.208], [1.253, 5.256, 22.133], [6.589, 2.73, 20.681], [9.995, 2.573, 20.942], [8.199, 6.186, 25.786], [3.783, 1.435, 21.819], [6.445, 3.52, 24.684], [2.945, 3.521, 24.691], [4.709, 5.454, 22.125], [6.501, 3.837, 16.024], [1.197, 6.188, 25.79], [9.945, -0.359, 26.156], [4.189, -0.729, 20.085], [6.35, 0.987, 21.883], [10.077, 6.357, 22.13], [9.947, 3.523, 24.692], [8.2, 4.932, 24.203], [9.8, 7.847, 20.669], [8.285, 1.491, 20.295], [6.478, -1.56, 22.42], [8.197, 2.406, 24.398], [8.201, 7.654, 24.393], [2.837, 3.712, 22.592], [2.947, 4.892, 26.161], [9.857, 1.069, 22.271], [2.942, -0.362, 26.146], [1.196, 2.407, 24.403], [6.45, 4.89, 26.156], [4.161, 0.411, 18.379], [4.555, 3.854, 20.784], [4.692, 2.403, 24.393], [8.195, 0.934, 25.785], [9.944, 2.082, 26.217], [4.763, -0.437, 21.998], [2.931, -1.157, 22.561], [1.193, 4.934, 24.207], [9.992, -0.207, 13.27], [0.454, 1.21, 17.641], [4.33, -1.28, 17.547], [1.681, 6.193, 18.328], [6.581, -1.476, 19.234], [0.916, -1.458, 20.462], [5.99, 1.162, 19.112], [6.687, 8.774, 14.267], [6.348, 2.746, 17.266], [2.943, 2.712, 20.945], [7.128, 0.93, 14.629], [0.729, 6.307, 19.838], [8.318, 7.037, 15.962], [7.818, 1.827, 17.347], [4.908, 1.801, 16.876], [6.456, 6.279, 22.754], [6.552, 7.43, 21.649], [9.86, -1.498, 22.545], [3.351, 6.571, 18.655], [10.56, 2.415, 18.821], [3.326, 2.298, 19.306], [9.086, 7.628, 18.568], [1.731, 1.863, 11.289], [1.431, 3.842, 20.586], [2.08, 0.592, 17.825], [6.224, 3.708, 18.719], [8.642, 5.023, 17.75], [10.763, 1.854, 16.129], [7.641, -0.61, 15.066], [9.334, 9.714, 14.668], [8.09, 6.598, 17.559]]}, "run_times": ["melt and quench of 2 cells with the learned potential PET-MAD, 64 runs (175 atoms): 2,237 to 7,540 s each on 4 vCPUs (AMD EPYC, Intel Xeon).", "r²SCAN relaxation, 126 runs (175 atoms): 213 to 1,659 s each on 16 vCPUs (AMD EPYC, Intel Xeon).", "HSE06 single point, 3 runs (175 atoms): 982 to 1,616 s each on 16 vCPUs (AMD EPYC, Intel Xeon)."]}